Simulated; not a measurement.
{"formula": "TiPd12Cu3", "space_group": "P4/mmm", "property": "plasma frequency and Fermi velocity", "method": {"name": "r²SCAN", "program": "The DFT code and BoltzTraP2 26.3.1", "known_error": "In our tests on 28 metals, its plasma frequencies missed the measured ones by 13% in the median and were mostly too high, most of all in the magnets Fe and FeSn, at 1.7 and 2.6 times the measured."}, "notes": ["BoltzTraP2 interpolated the bands from 10710 irreducible k-points. The sums over the Fermi surface are at 300 K, without spin–orbit coupling. The plasma frequency is Drude's, unscreened. All electrons are taken to have one mean free path λ, which isn't calculated. Correlations that make electrons heavier are left out."], "structure": {"cell": {"a": 3.858, "c": 15.376}, "sites": [["Ti", "1a", 0, 0, 0], ["Pd", "1c", 0.5, 0.5, 0], ["Pd", "1d", 0.5, 0.5, 0.5], ["Pd", "2h", 0.5, 0.5, 0.2513], ["Pd", "4i", 0, 0.5, 0.1254], ["Pd", "4i", 0, 0.5, 0.3765], ["Cu", "1b", 0, 0, 0.5], ["Cu", "2g", 0, 0, 0.253]], "relaxed_in": "r²SCAN", "starting_structure": "a calculated one from the Alexandria database"}, "values": {"plasma_frequency_eV": 4.02, "rms_fermi_velocity_1e5_m_per_s": 2.98, "resistivity_times_mean_free_path_1e-16_ohm_m2": 11.1, "lowest_plasma_frequency_eV": 3.24, "highest_plasma_frequency_eV": 4.36, "resistivity_times_mean_free_path_along_best_axis_1e-16_ohm_m2": 9.48, "resistivity_times_mean_free_path_along_worst_axis_1e-16_ohm_m2": 16.7}, "ground_state": {"method": "r²SCAN", "program": "dft", "energy_above_hull_meV_per_atom": 30, "magnetic_order": "none"}, "notes_on_the_results": {"notes": ["The plasma frequency is 4.36 eV in the ab plane and 3.24 along c, with a root mean square of 4.02. On their own k-mesh, these sums have 1.00 states per eV and atom at the Fermi level.", "The resistivity times λ is 9.48 × 10⁻¹⁶ Ω m² in the ab plane and 16.7 along c, with a harmonic mean of 11.1."]}, "run_times": {"this_property": ["r²SCAN single point with band energies, 43 runs (16 atoms, 196 k-points): from 10 s (bands at 45 k-points) to 73 s (bands at 488 k-points) on 16 vCPUs, summing to 30 min.", "BoltzTraP2, band interpolation and Boltzmann transport, 5 runs (16 atoms): from 6 s (12 bands, 45 irreducible k-points) to 23 s (13 bands, 1,530 irreducible k-points) on 4 vCPUs (AMD EPYC), summing to 47 s.", "BoltzTraP2, band interpolation and Boltzmann transport, 2 runs (16 atoms, 13 bands): 71 s (3,900 irreducible k-points) and 9.6 min (10,710 irreducible k-points) on 32 vCPUs (Intel Xeon).", "Together these used 14 vCPU-hours."]}}